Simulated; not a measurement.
{"formula": "Ca2MgGe2", "space_group": "P4/mbm", "property": "relaxed structure and formation energy", "method": {"name": "r²SCAN", "program": "dft", "known_error": "On alloys and other crystals with few anions or none in our tests, it missed measured formation enthalpies by 0.05 eV per atom and volumes by 1.5% on average. Its competing phases and elements may have used any of our builds. Put on one zero, their energies agreed within 0.13 meV per atom in nine of ten, but about one magnetic run in fifty ended in another state."}, "notes": ["A learned potential took the relaxation's first steps, and DFT finished it. No distortion of lower symmetry was looked for, except any that an order of spins or orbitals brings, so the crystal may be unstable against one.", "The hull is built from a list of measured and predicted phases of these elements, in the same method. Most of those were relaxed by a learned potential and then loosely by DFT, which in a few left the potential's cell as it was.", "The states at the Fermi level are averaged over about 0.1 eV.", "The formation energy is relative to fcc Ca, hcp Mg and diamond Ge.", "Our list of phases has no other structure of this formula, so none was compared."], "caution": "Some of these results are doubtful; see the notes after them.", "structure": {"cell": {"a": 7.281, "c": 4.535}, "sites": [["Ca", "4g", 0.1718, 0.6718, 0], ["Mg", "2b", 0, 0, 0.5], ["Ge", "4h", 0.3762, 0.8762, 0.5]], "relaxed_in": "r²SCAN", "before_relaxation": {"source": "a calculated one from the Alexandria database", "space_group": "P4/mbm", "cell": {"a": 7.389, "c": 4.478}, "sites": [["Ca", "4g", 0.1739, 0.6739, 0], ["Mg", "2b", 0, 0, 0.5], ["Ge", "4h", 0.3772, 0.8772, 0.5]]}}, "values": {"formation_energy_eV_per_atom": -0.611, "energy_above_hull_meV_per_atom": 88, "cohesive_energy_eV_per_atom": 3.34, "band_gap_eV": 0.0, "states_at_fermi_level_per_eV_per_atom": 0.4, "unenhanced_sommerfeld_coefficient_mJ_per_K2_per_mol_of_atoms": 0.94, "density_g_per_cm3": 3.45, "volume_Å3_per_atom": 24.04, "magnetic_order": "ferromagnetic", "kind_of_order_is_decided_in_this_method": true, "net_moment_μB_per_formula_unit": 0.41, "dimensions_of_bonding": 3, "is_polar": false, "nearest_neighbours_Å": {"Ge–Ge": 2.55, "Mg–Ge": 2.88, "Ca–Ge": 3.09}, "neighbours": {"Ca": "6 Ge (2 at 3.09 and 4 at 3.15 Å), 4 Mg at 3.52 Å and 5 Ca (1 at 3.54 and 4 at 3.81 Å)", "Mg": "4 Ge at 2.88 Å and 8 Ca at 3.52 Å", "Ge": "1 Ge at 2.55 Å, 2 Mg at 2.88 Å and 6 Ca (2 at 3.09 and 4 at 3.15 Å)"}, "lowest_mixture_of_other_formulas": [{"formula": "CaMgGe", "space_group": "Pnma", "share_of_atoms": 0.6, "formation_energy_eV_per_atom": -0.661, "structure_is_from": "the Materials Project"}, {"formula": "CaGe", "space_group": "Cmcm", "share_of_atoms": 0.4, "formation_energy_eV_per_atom": -0.757, "structure_is_from": "the Materials Project"}], "energy_above_that_mixture_meV_per_atom": 88}, "notes_on_the_results": {"notes": ["DFT often gives a metal weak moments that the real one lacks, so this one's may not be real."]}, "run_times": {"relaxation_and_ground_state": ["The learned potential PET-MAD, first guess at the structure, which DFT may not use (10 atoms): 9 s on 4 vCPUs (Intel Xeon).", "r²SCAN single point, 9 runs (10 atoms): from 10 s (180 k-points, light settings) to 97 s (180 k-points, spin-polarised, light settings) on 4 vCPUs (Intel Xeon), summing to 4.8 min.", "r²SCAN single point, 4 runs (spin-polarised): from 6 s (10 atoms, 350 k-points) to 28 s (20 atoms, 96 k-points, light settings) on 16 vCPUs, summing to 53 s.", "r²SCAN relaxation, 5 runs (10 atoms): from 6 s (160 k-points, spin-polarised, 4 steps) to 18 s (350 k-points, spin-polarised, 4 steps) on 16 vCPUs, summing to 55 s.", "r²SCAN single point with band energies (10 atoms, 350 k-points, bands at 118 k-points, spin-polarised): 24 s on 16 vCPUs (Intel Xeon).", "Together these used 55 vCPU-minutes."]}}